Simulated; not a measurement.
{"formula": "YSiS3", "space_group": "P2_1/c", "property": "electric field gradients and quadrupole couplings", "method": {"name": "r²SCAN", "program": "dft", "known_error": "In our tests on 74 crystals, 83 quadrupole couplings of various elements lay typically 10% from the measured ones, and within 25% four times in five, though small ones can be far off."}, "notes": ["The gradients are for atoms at rest. Vzz is the tensor's principal value of largest size. A coupling is the size of eQVzz/h, for the isotope's tabulated quadrupole moment Q (Stone, IAEA, INDC(NDS)-0833, 2021). A site's number counts its element's sites in the structure's order.", "The remaining notes are on the crystal's structure and ground state.", "The gap in r²SCAN is typically 20 to 30% too narrow, by our tests."], "caution": "Some of these results are doubtful; see the notes after them.", "values": {"sites": {"Y": {"Vzz_1e21_V_per_m2": -5.0, "asymmetry": 0.82}, "Si": {"Vzz_1e21_V_per_m2": -3.56, "asymmetry": 0.33}, "S1": {"Vzz_1e21_V_per_m2": 8.33, "asymmetry": 0.31, "Vzz_axis": "towards a neighbouring Si", "isotope": "33S", "quadrupole_coupling_size_MHz": 14.0, "highest_NQR_line_MHz": 7.1}, "S2": {"Vzz_1e21_V_per_m2": 7.52, "asymmetry": 0.54, "Vzz_axis": "towards a neighbouring Si", "isotope": "33S", "quadrupole_coupling_size_MHz": 12.6, "highest_NQR_line_MHz": 6.61}, "S3": {"Vzz_1e21_V_per_m2": 9.23, "asymmetry": 0.72, "Vzz_axis": "towards a neighbouring Si", "isotope": "33S", "quadrupole_coupling_size_MHz": 15.5, "highest_NQR_line_MHz": 8.39}}}, "structure": {"cell": {"a": 6.489, "b": 7.182, "c": 10.977, "beta": 123.32}, "sites": [["Y", "4e", 0.2095, 0.1255, 0.2532], ["Si", "4e", 0.148, 0.6059, 0.067], ["S", "4e", 0.0684, 0.1767, 0.9247], ["S", "4e", 0.2817, 0.6901, 0.9382], ["S", "4e", 0.4164, 0.0221, 0.765]], "relaxed_in": "r²SCAN", "starting_structure": "a calculated one from the Alexandria database"}, "ground_state": {"method": "r²SCAN", "program": "dft", "energy_above_hull_meV_per_atom": 32, "magnetic_order": "none"}, "notes_on_the_results": {"notes": ["By Löwdin's projections, S1's p orbital along the axis of Vzz holds 1.38 electrons, and the two across it 1.66 each on average; S2's p orbital along the axis of Vzz holds 1.38 electrons, and the two across it 1.66 each on average; S3's p orbital along the axis of Vzz holds 1.37 electrons, and the two across it 1.67 each on average. These counts move charge from anions to cations, so they compare only between sites with like neighbours, and to about 0.03 electron. In our tests such counts followed large changes of a gradient, but not always those of about 10%.", "Where the asymmetry is near 1, Vzz's sign and axis say little."]}, "run_times": {"this_property": ["r²SCAN single point with electric field gradients (20 atoms, 96 k-points): 8 s on 16 vCPUs (AMD EPYC).", "r²SCAN single point (20 atoms, 96 k-points): 16 s on 16 vCPUs (AMD EPYC).", "Together these used 6.4 vCPU-minutes."]}}